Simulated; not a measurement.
{"formula": "NiTi3S6", "space_group": "R-3", "property": "magnetic ordering temperature, exchange couplings and magnons", "method": {"name": "r²SCAN linear response, with a classical Monte Carlo", "program": "The DFT code and UppASD 6.0.2"}, "notes": ["The spins are turned slightly, with all the electrons free to relax, and the energy is mapped on E = −Σ J e·e over pairs of unit vectors, so a positive J favours parallel spins.", "The Curie–Weiss temperature is much rougher than an ordering temperature, and can have the wrong sign where couplings compete.", "A coupling's neighbours are the number of such pairs that an atom of its first site has, on average.", "An element's sites are numbered as they come in the structure.", "The remaining notes are on the crystal's structure and ground state.", "Without a U, r²SCAN can turn an insulating sulfide or selenide with moments into a metal, as r²SCAN did GaV₄S₈ in our tests, though most such metals had no gap in HSE06 either.", "r²SCAN can give a metal moments that are too large, or that the real one lacks, and can choose the wrong order."], "caution": "Some of these results are doubtful; see the notes after them.", "values": {"curie_temperature_K": 189, "mean_field_temperature_K": 250, "curie_weiss_temperature_K": -181, "model_keeps_the_order": true, "magnon_bandwidth_meV": 256, "spin_wave_stiffness_meV_Å2": 3540, "exchange_stiffness_pJ_per_m": 2.3, "mean_spins_with_what_they_induce_μB": {"Ni": 0.77, "Ti1": 0.49}, "chief_couplings": [{"pair": "Ni–Ti1", "distance_Å": 4.44, "neighbours": 6, "spins": "opposed", "J_meV": -9.8}, {"pair": "Ni–Ti1", "distance_Å": 7.39, "neighbours": 6, "spins": "opposed", "J_meV": -0.7}, {"pair": "Ni–Ti1", "distance_Å": 10.38, "neighbours": 6, "spins": "opposed", "J_meV": 0.6}, {"pair": "Ni–Ti1", "distance_Å": 10.38, "neighbours": 6, "spins": "opposed", "J_meV": -0.3}, {"pair": "Ni–Ni", "distance_Å": 5.9, "neighbours": 6, "spins": "parallel", "J_meV": -1.4}, {"pair": "Ni–Ni", "distance_Å": 8.88, "neighbours": 6, "spins": "parallel", "J_meV": 3.4}, {"pair": "Ti1–Ti1", "distance_Å": 6.64, "neighbours": 6, "spins": "parallel", "J_meV": -0.6}]}, "structure": {"cell": {"a": 5.902, "c": 17.081}, "sites": [["Ni", "3a", 0, 0, 0], ["Ti", "3b", 0, 0, 0.5], ["Ti", "6c", 0, 0, 0.1714], ["S", "18f", 0.003, 0.3295, 0.0826]], "relaxed_in": "r²SCAN", "starting_structure": "a measured one from the Crystallography Open Database"}, "ground_state": {"method": "r²SCAN", "program": "dft", "energy_above_hull_meV_per_atom": 0, "magnetic_order": "ferrimagnetic"}, "notes_on_the_results": {"notes": ["In this calculation it is a metal. The moment on Ti2 (0.24 μB) counts as induced, and not as a spin. Induced moments are by Hirshfeld's partitioning.", "All of one atom's couplings add up to: Ni +71.0, Ti1 +57.4 meV. In such a sum each counts as positive where it favours this order. The model fades them out between 12 and 24 Å, and each sum is of the faded ones, though the chief couplings are given whole. In the model, parallel spins lie 60 meV per spin above this order, with the structure held.", "In the model this order is stable against every small turn, so no spiral, canting or other order lies lower.", "Moments this small change their size as they turn, which the model leaves out, so the temperatures may be wrong by a factor of two or more. In a ferrimagnet the Curie–Weiss temperature describes only the susceptibility far above the transition, and says little about the transition itself.", "The magnons are from linear spin-wave theory without anisotropy. The higher magnons would be broadened by the electrons' spin flips. The model holds these small moments at a fixed size, so its magnons may be far off.", "The response is on a k-mesh of 648 points, with a smearing of 0.1 eV.", "A metal's distant couplings converge slowly. In our test on 142 metals of up to 16 atoms, by the force theorem, a k-mesh 1.5 times as fine, with the couplings faded out by 36 Å, changed the mean-field temperature by a median 1%. It changed those stiffnesses and magnon speeds that we would give as values by a median 3%, and one in ten by over 14%, and it reversed the order's stability against small turns in 9 of the metals."]}, "run_times": {"this_property": ["r²SCAN single point (10 atoms, 98 k-points, spin-polarised, light settings): 8 s on 4 vCPUs (AMD EPYC).", "r²SCAN single point with exchange couplings (10 atoms, 648 k-points, spin-polarised): 8.0 min on 8 vCPUs (Intel Xeon).", "UppASD, classical Heisenberg Monte Carlo temperature scan with the model's ground state and spin waves (2 spins and 676 couplings per cell, supercells of some thousands of spins): 4.7 min on 2 vCPUs (AMD EPYC).", "Together these used 74 vCPU-minutes."]}}